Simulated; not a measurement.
{"formula": "Mo2Br8Cl", "space_group": "C2/m", "property": "magnetic ground state among collinear orders", "method": {"name": "r²SCAN+U+rVV10 (U = 2.7 eV on Mo)", "program": "dft", "known_error": "On oxides and halides with a U in our tests, it told rightly whether a magnet has a net moment or is an antiferromagnet in 158 of 184, missed measured ordered moments by 0.3 μB on average, and gave an order to 10 of 11 that really have none. Its competing phases and elements may have used any of our builds. Put on one zero, their energies agreed within 0.13 meV per atom in nine of ten, but about one magnetic run in fifty ended in another state."}, "notes": ["The moments are spins alone, and a site's is that within a sphere whose radius is about 0.4 of its atom's shortest bond. That holds only a third to three quarters of a 4d or 5d ion's spin.", "A label such as Br2 counts that element's sites, in the structure's order."], "caution": "Some of these results are doubtful; see the notes after them.", "structure": {"cell": {"a": 8.14, "b": 11.297, "c": 8.057, "beta": 90}, "sites": [["Mo", "4i", 0.1093, 0, 0.2885], ["Br", "4i", 0.2068, 0, 0.5888], ["Br", "4i", 0.3907, 0, 0.1929], ["Br", "8j", 0.0627, 0.2149, 0.2918], ["Cl", "2a", 0, 0, 0]], "relaxed_in": "r²SCAN+U+rVV10 (U = 2.7 eV on Mo)", "starting_structure": "a calculated one from the Alexandria database"}, "values": {"magnetic_order": "antiferromagnetic", "kind_of_order_is_decided_in_this_method": true, "net_moment_μB_per_formula_unit": 0.0, "site_moments_μB": {"Mo": [1.45, -1.45], "Br2": [0.03, -0.03], "Br3": [0.16, -0.16]}, "list_of_orders": [{"order": "the ground state's order (spins opposed in none of the Mo–Mo pairs at 3.84 Å, all at 5.01 Å and none at 6.96 Å)", "energy_meV_per_magnetic_atom": -9.5}, {"order": "spins opposed in none of the Mo–Mo pairs at 3.84 Å, all at 5.01 Å and half at 6.96 Å", "energy_meV_per_magnetic_atom": -8.7}, {"order": "spins opposed in none of the Mo–Mo pairs at 3.84 Å, all at 5.01 Å and all at 6.96 Å", "energy_meV_per_magnetic_atom": -5.9}, {"order": "parallel spins", "energy_meV_per_magnetic_atom": 0}]}, "ground_state": {"method": "r²SCAN+U+rVV10", "program": "dft", "energy_above_hull_meV_per_atom": 175}, "notes_on_the_results": {"notes": ["By their coarse meshes of k-points, the list's energies can be several meV off.", "Spins are parallel out to 3.84 Å, and opposed in all of the Mo–Mo pairs at 4.98 Å and in none at 6.96 Å. The spins form (001) layers 3.4 to 4.6 Å apart, two up and two down. The pairs that Cl bridges at over 140° are Mo–Cl–Mo at 4.98 Å (180°), all opposed.", "This is the lowest state found from 18 collinear starts. The list's distances and energies, per Mo, are from rougher runs with fewer k-points, on the structure relaxed from parallel spins. With the two compared states relaxed and with the full k-points, this state lies 10.4 meV per Mo below parallel spins. The list leaves out further states, from +1.6 up.", "The electrons with a U may settle in several states, and this is the lowest that a search found in this cell.", "A U works against bonds between atoms of Mo or W, and favours moments in their place. In our tests the U stretched the Mo–Mo pairs of four halides 0.6 to 0.7 Å beyond their measured lengths, which r²SCAN alone missed by 0.2 to 0.3. It stretched two other crystals' by 0.2, and left several as they were. In this crystal, atoms of Mo or W have moments, and their polyhedra share edges or faces. Not all such neighbours really bond. But if these do, their moments, their couplings and the gap may be false, and a form with shorter bonds may be more stable.", "The gap in r²SCAN+U+rVV10 may be too narrow, but a U on Mo or W can also open a gap in a crystal that is really a metal."]}}